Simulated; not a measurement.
{"formula": "Na5AuSb2", "space_group": "R-3m", "property": "Mössbauer parameters", "of": {"nucleus": "121Sb"}, "method": {"name": "r²SCAN+rVV10", "program": "dft", "known_error": "In our tests its isomer shifts missed 16 measured ones by 0.5 mm/s on average, and its quadrupole couplings missed 83 measured ones of various elements, three of them Sb's, by 10% in the median."}, "notes": ["The parameters are for atoms at rest. Velocities are for the γ ray of 37.13 keV. The coupling is eQVzz, for the ground level's tabulated quadrupole moment Q of −543 mb (Stone, IAEA, INDC(NDS)-0833, 2021).", "The isomer shift is against InSb, from the density at the nucleus by a straight line that is fitted to the measured shifts of 16 sites. In our tests that line put InSb itself at +0.47 mm/s, and not at zero. How well it ranks similar crystals hasn't been tested.", "Spin–orbit coupling is left out, which can move the gradients at and beside Au and Sb. In our tests it moved some heavy elements' by next to nothing, and Bi's in Bi₂Se₃ by over half.", "The remaining notes are on the crystal's structure and ground state.", "Without spin–orbit coupling, a narrow gap in r²SCAN+rVV10 of a compound of Sb, Te, Hg or Tl can be too wide as well as too narrow.", "With spin–orbit coupling a gap in r²SCAN+rVV10 is usually too narrow, so it needn't be nearer the real one than the gap without."], "values": {"sites": {"Sb": {"isomer_shift_mm_per_s": 1.1, "quadrupole_coupling_mm_per_s": -5.49, "Vzz_1e21_V_per_m2": 12.5, "asymmetry": 0, "Vzz_axis": "along c (towards a neighbouring Au)"}}}, "structure": {"cell": {"a": 5.249, "c": 26.983}, "sites": [["Na", "3a", 0, 0, 0], ["Na", "6c", 0, 0, 0.1248], ["Na", "6c", 0, 0, 0.2815], ["Au", "3b", 0, 0, 0.5], ["Sb", "6c", 0, 0, 0.4028]], "relaxed_in": "r²SCAN+rVV10", "starting_structure": "a calculated one from the Open Quantum Materials Database"}, "ground_state": {"method": "r²SCAN+rVV10", "program": "dft", "energy_above_hull_meV_per_atom": 11, "magnetic_order": "none"}, "notes_on_the_results": {"notes": ["By Löwdin's projections, Sb's valence shell holds 1.73 s and 4.58 p electrons, of which the p orbital along the axis of Vzz holds 1.38 electrons, and the two across it 1.60 each on average. These counts move charge from anions to cations, so they compare only between sites with like neighbours, and to about 0.03 electron. In our tests such counts followed large changes of a gradient, but not always those of about 10%. In a few test crystals an s electron was worth about −19 mm/s of shift, and a p electron +1."]}, "run_times": {"this_property": ["r²SCAN+rVV10 single point with electric field gradients (8 atoms, 196 k-points): 24 s on 4 vCPUs (Intel Xeon).", "r²SCAN+rVV10 single point (8 atoms, 196 k-points): 27 s on 4 vCPUs (Intel Xeon).", "Together these used 3.4 vCPU-minutes."]}}